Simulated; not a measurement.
{"formula": "PuNCl", "space_group": "R-3m", "property": "relaxed structure and formation energy", "method": {"name": "r²SCAN+rVV10", "program": "dft", "known_error": "On compounds of Pa to Cm in our tests, with or without rVV10, it missed over 50 measured formation enthalpies by 0.07 to 0.08 eV per atom and 147 volumes by 2.2% on average."}, "notes": ["A learned potential took the relaxation's first steps, and DFT finished it. No distortion of lower symmetry was looked for, except any that an order of spins or orbitals brings, so the crystal may be unstable against one.", "In our tests the cohesive energies of Th to Cm missed by up to 1 eV per atom.", "The density takes Pu's mass number as 244.", "The formation energy is relative to distorted δ-Pu (not its usual form, antiferromagnetic in r²SCAN+rVV10, unlike the real metal), N₂ molecules and Cl₂ molecules.", "A partly filled 5f shell has several states in r²SCAN, and a calculation can end in one that is up to 0.1 eV per atom above the lowest, with another gap and another ranking of the magnetic orders.", "The moments on plutonium are the spins alone, without the orbital moment, which opposes the spin and is usually as large or larger. The real moments on plutonium, and their order, may be quite different, or they may vanish.", "Plutonium has no stable isotope, so this crystal is radioactive.", "r²SCAN+rVV10 can choose the wrong magnetic order, or give one to a crystal that really has none."], "caution": "Some of these results are doubtful; see the notes after them.", "values": {"formation_energy_eV_per_atom": -1.965, "cohesive_energy_eV_per_atom": 5.24, "band_gap_eV": 0.56, "gap_is_direct": false, "least_direct_gap_eV": 0.63, "density_g_per_cm3": 8.24, "volume_Å3_per_atom": 19.72, "magnetic_order": "ferromagnetic", "kind_of_order_is_decided_in_this_method": false, "net_moment_μB_per_formula_unit": 4.0, "dimensions_of_bonding": 2, "is_polar": false, "nearest_neighbours_Å": {"Pu–N": 2.24, "Pu–Cl": 2.86}, "neighbours": {"Pu": "4 N (1 at 2.24 and 3 at 2.28 Å) and 3 Cl at 2.86 Å", "N": "4 Pu (1 at 2.24 and 3 at 2.28 Å)", "Cl": "3 Pu at 2.86 Å"}, "shortest_distances_of_other_pairs_Å": {"Pu–Pu": 3.57}}, "structure": {"cell": {"a": 3.83, "c": 27.939}, "sites": [["Pu", "6c", 0, 0, 0.1164], ["N", "6c", 0, 0, 0.1967], ["Cl", "6c", 0, 0, 0.3849]], "relaxed_in": "r²SCAN+rVV10", "before_relaxation": {"source": "a calculated one from the Alexandria database", "space_group": "R-3m", "cell": {"a": 3.81, "c": 29.837}, "sites": [["Pu", "6c", 0, 0, 0.1197], ["N", "6c", 0, 0, 0.1944], ["Cl", "6c", 0, 0, 0.3926]]}}, "notes_on_the_results": {"notes": ["Through its 4 N and 3 Cl, Pu shares edges with 9 Pu.", "The strongest bonds, judged by their lengths, form layers, and the shortest contact between those is Cl–Cl at 3.63 Å.", "No energy above the hull was calculated in this method.", "The magnetic order is undecided, since the lowest states are too close to rank with confidence.", "An order of the f orbitals strains the crystal by up to 0.7% and shifts atoms by up to 0.04 Å, which is averaged out in the structure that is given. Before that averaging, half of Pu has 4 N (2 at 2.25, 1 at 2.28 and 1 at 2.33 Å) and half has 4 N (1 at 2.24 and 3 at 2.28 Å).", "The band gap is indirect, from a point near k = (0.22, 0.37, 1.12) to a point near k = (0.14, 0.43, 0.2). Both edges of the gap belong to the majority spin. The least direct gap within one spin lies at a point near k = (0.21, 0.36, 1.31). r²SCAN puts the filled 5f levels of plutonium too high and the empty ones too low, so the real gap may be much wider than r²SCAN's, as it was by 1.5 to 2 eV in our tests of three dioxides. Here k is in the reciprocal axes of the conventional cell.", "The f electrons can settle in several states here, and a plain start needn't reach the lowest. So after a first relaxation and search of the magnetic orders, the DFT code searched for it, on coarse settings and with no symmetry imposed. The r²SCAN+rVV10 structure and order were then found again, starting from that search's orbitals, which may have less symmetry than the structure that is given. A lower state may still exist, as in a larger cell. Each search of the orbitals was also tried with a negligible U, of 10⁻⁶ eV, which can change where it ends. The crystal isn't compared with competing phases, since their orbitals weren't searched in that way. Even so, it lies at least about 8 meV per atom above another structure of this formula, one built by analogy with a form of UNCl. The ground state wasn't run with spin–orbit coupling, since such a run can't be started from chosen orbitals here."]}, "run_times": {"relaxation_and_ground_state": ["The learned potential PET-OMat, first guess at the structure, which DFT may not use (6 atoms): 7 s on 4 vCPUs (Intel Xeon).", "r²SCAN+rVV10 single point, 28 runs (spin-polarised): from 62 s (6 atoms, 432 k-points, light settings) to 13 min (24 atoms, 48 k-points, light settings) on 4 vCPUs (Intel Xeon), summing to 1.9 h.", "r²SCAN+rVV10 single point, 11 runs (spin-polarised): from 17 s (12 atoms, 200 k-points, light settings) to 8.8 min (12 atoms, 96 k-points) on 16 vCPUs (Intel Xeon), summing to 22 min.", "r²SCAN+rVV10 relaxation, 9 runs (spin-polarised): from 47 s (6 atoms, 784 k-points, 4 steps) to 7.5 min (12 atoms, 180 k-points, 2 steps) on 16 vCPUs (Intel Xeon), summing to 32 min.", "r²SCAN+rVV10 relaxation (12 atoms, 200 k-points, spin-polarised, 10 steps): 13 min on 32 vCPUs (Intel Xeon).", "r²SCAN+rVV10 relaxation, 3 runs (6 atoms, spin-polarised): from 18 min (360 k-points, 5 steps) to 61 min (192 k-points, 14 steps) on 4 vCPUs (Intel Xeon), summing to 1.8 h.", "r²SCAN+rVV10 relaxation, with its SCF unconverged (12 atoms, 200 k-points, spin-polarised): 3.1 min on 16 vCPUs (Intel Xeon).", "r²SCAN+rVV10 search for the lowest filling of the orbitals, 6 runs (spin-polarised, light settings): from 42 s (6 atoms, 24 k-points) to 8.0 min (12 atoms, 15 k-points) on 4 vCPUs (Intel Xeon), summing to 19 min.", "r²SCAN+rVV10 single point with band energies, 2 runs (6 atoms, 360 k-points, spin-polarised): 5.3 min (bands at 39 k-points) and 8.4 min (bands at 527 k-points) on 4 vCPUs (Intel Xeon).", "Together these used 39 vCPU-hours."]}}